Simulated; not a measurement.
{"formula": "CoAuSb2", "space_group": "P-3m1", "property": "magnetic moments under pressure", "method": {"name": "r²SCAN, from cells of slightly less and more volume with the shape and atoms relaxed, at 0 K", "program": "dft", "known_error": "In our tests of r²SCAN on three strongly magnetic metals, the net moment's fall with pressure was within 12% of the measured one in two of them, but three times too small in YFe₂, and in 29 crystals whose d ln m/d ln V was 1 or more, another meta-GGA found no magnetic order in half, and typically differed by a factor of two in the rest."}, "notes": ["The values leave out spin–orbit coupling.", "The remaining notes are on the crystal's structure and ground state.", "r²SCAN puts the magnetic metals Cr, Fe and Co too low in energy beside many of their compounds, so one that has been made can seem unstable, most of all where that element is among its competing phases.", "r²SCAN can give a metal moments that are too large, or that the real one lacks, and can choose the wrong order."], "caution": "The crystal's structure or ground state is in some doubt; see the notes after the results.", "values": {"log_moment_slope_with_log_volume": 7.23, "hydrostatic_bulk_modulus_GPa": 96.5}, "structure": {"cell": {"a": 4.12, "c": 5.422}, "sites": [["Co", "1a", 0, 0, 0], ["Au", "1b", 0, 0, 0.5], ["Sb", "2d", "1/3", "2/3", 0.1985]], "relaxed_in": "r²SCAN", "starting_structure": "a calculated one, made by putting other elements into a structure from the Materials Project or the Crystallography Open Database and relaxing it with the learned potential PET-OMat"}, "ground_state": {"method": "r²SCAN", "program": "dft", "energy_above_hull_meV_per_atom": 89, "magnetic_order": "ferromagnetic", "kind_of_order_is_decided_in_this_method": false}, "notes_on_the_results": {"notes": ["With 2% less and more volume (steps of 0.02 in ln V), and the shape and atoms relaxed, in the same magnetic order, the pressure changes by +2.05 and −1.81 GPa, which is a bulk modulus of 96.5 GPa. Each 1% of volume changes a by 0.34% and c by 0.32%.", "The integral of the spin density's size, which is 0.21 μB per atom, changes by −14.19% when squeezed and by +14.73% when stretched, so d ln m/d ln V is 7.23. The net moment changes by −0.082 and +0.085 μB per formula unit.", "The remaining notes are on the crystal's structure and ground state.", "The magnetic order is undecided, since the lowest states are too close to rank with confidence."]}, "run_times": {"this_property": ["r²SCAN relaxation in a fixed cell, 5 runs (4 atoms, 3,072 k-points, spin-polarised): from 16 s to 29 s (both of those: 2 steps) on 16 vCPUs (Intel Xeon), summing to 1.9 min."]}}